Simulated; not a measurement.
{"fragment": "SiH3CH3", "formula": "SiCH6", "face": "Mo₅Si₃(110)", "about": "Part of a network of reactions for the thermal atomic layer deposition of Mo5Si3 on itself. The slab was cut from the crystal at rev-vdW-DF2's lattice (a = 9.661, c = 4.905 Å), and is 6.8 Å thick, with its lowest 39% of atoms held and Si outermost. In rev-vdW-DF2 it had the lowest surface energy of 18 endings of 3 low-index faces that aren't polar, each in its smallest cell, at chemical potentials midway between those of the film's equilibria with its two neighbouring solids. In rev-vdW-DF2's tests of this slab with Cl, CO and an adatom, a finer k-mesh than the energies' moved an energy of adsorption by up to 0.01 eV (0.7%), a wider cell (where the site was the same) by 0.010 eV (0.5%), and more held layers by 0.11 eV (5.8%), where the percentages are of those energies' mean size.", "method": "Plane-wave PAW DFT. rev-vdW-DF2 made the structures and vibrations, from starts that learned potentials proposed, and r²SCAN+rVV10, optB88-vdW and RPBE are single points on those structures. optB88-vdW is close kin to rev-vdW-DF2, so their agreement shows little, and RPBE has no dispersion, so it binds large fragments too weakly. A star marks what is adsorbed. Each fragment is alone in its cell on a clean face, where a film that grows is crowded and rough. Energies are electronic, with no zero-point energy unless they say so. The slab is Mo30Si24, with its lowest 21 atoms held, in a cell of 1.01 nm² by 22.5 Å, with a dipole correction. Its k-mesh is 2×2 shifted for structures and 3×3 for energies, which are extrapolated from a Gaussian smearing of 0.2 eV. Each energy had a search for lower electronic states. rev-vdW-DF2's also tested for a magnet, and the other methods have spin only where it found one. Free molecules and solids were relaxed in rev-vdW-DF2 too, in cells and meshes of their own, and each method has one cutoff for them and the slab. Atoms count as bonded within 1.22 times the sum of their covalent radii plus 0.1 Å, and hollows of different stacking aren't told apart. Wavenumbers are with the slab held still, so by the reduced mass the stretch of a bond to one of its atoms is too low, by up to about half where that atom is much the lighter.", "search": "The learned potential PET-MAD relaxed 40 starts, which were made by bringing the free molecule down onto the face, and as that could put its centre on the slab, 24 more that were docked. It then tried 16 changes to the lowest. Another learned potential relaxed 96 more starts. DFT relaxed 3 of the proposed structures.", "known_errors": ["Against 9 binding energies of H, O and small molecules on Ru, Rh and Ir, derived from measurements, the mean absolute error was 0.33 eV (29% of the mean size) in rev-vdW-DF2, 0.49 (43%) in r²SCAN+rVV10, 0.33 (29%) in optB88-vdW and 0.29 (25%) in RPBE. In rev-vdW-DF2, all of them were too strong. RPBE's error is mostly that of NH₃ and two alkanes, which it binds too weakly or not at all. In rev-vdW-DF2, 7 differences between them of over 0.2 eV (0.61 on average) were 25% off, and 100% had the right sign. So rev-vdW-DF2 missed our pass mark (0.2 eV and 25%, with differences under 50% off and 85% right in sign). Trends between faces are barely tested. No measured case had a halogen, a precursor or a large ligand, or was on Mo or a compound.", "A random 75 early fragments were searched again, about three times as hard and from another seed. In rev-vdW-DF2 that found a state over 0.1 eV lower (3% of a mean formation energy) in 6 of them, by at most 0.8 eV. The larger ones among them had had about 50 to 65 starts on PET-MAD, where later ones have 112."], "first_starts_that_became_something_else_on_PET-MAD": {"SiH2CH3* + H*": 20}, "adsorption_energy_eV": {"reaction": "SiH3CH3(g) → SiH3CH3*", "rev-vdW-DF2": -1.25, "r²SCAN+rVV10": -1.38, "optB88-vdW": -1.15, "RPBE": -0.49, "range": "0.89 eV, 83% of their mean size (0.23 eV without RPBE)", "signs": "agree"}, "formation_energy_eV": {"reaction": "CH4(g) + SiH4(g) → SiH3CH3* + H2(g)", "rev-vdW-DF2": -1.01, "r²SCAN+rVV10": -1.12, "optB88-vdW": -0.9, "RPBE": -0.17, "range": "0.95 eV, 119% of their mean size (0.22 eV without RPBE)", "signs": "agree"}, "desorption": {"about": "Whole, by detailed balance with an ideal gas, assuming that every collision sticks with no barrier, on 15 sites a nm². It may react sooner. The adsorbate's atoms vibrate harmonically on a rigid slab, with imaginary modes and those under 50 cm⁻¹ raised to that, which understates the entropy of what is loosely bound.", "°C": [200, 300, 400], "rev-vdW-DF2_zero_point_change_on_adsorbing_eV": 0.0, "free_energy_of_adsorption_at_10_Pa_eV": {"rev-vdW-DF2": [-0.05, 0.2, 0.45], "r²SCAN+rVV10": [-0.18, 0.07, 0.32], "optB88-vdW": [0.06, 0.31, 0.56], "RPBE": [0.71, 0.96, 1.21]}, "log10_rate_constant_per_s": {"rev-vdW-DF2": [3.6, 5.8, 7.4], "r²SCAN+rVV10": [2.2, 4.7, 6.4], "optB88-vdW": [4.7, 6.8, 8.2], "RPBE": [11.7, 12.5, 13.0], "range": [9.5, 7.8, 6.6], "range_without_RPBE": [2.5, 2.1, 1.8]}}, "in_rev-vdW-DF2": {"bonded": "Si to 2 Mo; H to 1 Mo (×2)", "bonds_to_the_slab_Å": {"Si5–Mo(s)": [2.58, 2.61], "H7–Mo(s)": [1.79], "H8–Mo(s)": [1.79]}, "own_bonds_Å": {"C1–H2": 1.1, "C1–H3": 1.1, "C1–H4": 1.1, "C1–Si5": 1.88, "Si5–H6": 1.5, "Si5–H7": 1.7, "Si5–H8": 1.68}, "bader_charge_e": -0.27, "bader_charges_e": {"C1": -0.71, "H2": 0.02, "H3": 0.02, "H4": 0.02, "Si5": 2.05, "H6": -0.65, "H7": -0.49, "H8": -0.52}, "work_function_eV": {"clean": 4.92, "with_it": 4.53}, "d_band_centre_of_the_bonded_atoms_when_clean_eV": -0.32, "largest_move_of_a_slab_atom_Å": 0.21, "wavenumbers_cm-1": "68 86 138 171 184 260 438 495 657 679 706 753 878 1044 1158 1234 1395 1398 1581 1616 2103 2932 3010 3014", "structure_Å": "C1 0.00 0.00 2.58; H2 0.50 0.82 3.13; H3 0.77 -0.59 2.07; H4 -0.51 -0.64 3.31; Si5 -1.24 0.73 1.37; H6 -2.31 1.39 2.17; H7 -0.62 2.24 0.88; H8 -1.92 -0.74 0.92; Mo(s) -0.31 1.75 -0.82; Mo(s) -2.17 -0.36 -0.81"}, "doubts": ["Some of these results are doubtful; see the notes after them."], "notes_on_the_results": {"doubts": ["In DFT 1 of its 3 starts didn't stay whole, and the lowest of those became SiH2CH3* + H*, so this minimum may be a high and short-lived one, whose energy is no guide to how strongly the face binds it."]}, "run_times": ["a search for a fragment's poses with the learned potential PET-MAD (62 atoms): 266 s on 16 vCPUs (Intel Xeon).", "relaxations with a learned potential, and not DFT (62 atoms): 10 s on one shared H100.", "rev-vdW-DF2 relaxation of a slab, 4 runs (54 to 62 atoms): 20 to 163 s each on 16 vCPUs (AMD EPYC, Intel Xeon).", "rev-vdW-DF2 single point on a slab, with a search for lower electronic states, 3 runs (54 to 62 atoms): 14 to 200 s each on 16 vCPUs (AMD EPYC, Intel Xeon).", "r²SCAN+rVV10 single point on a slab, with a search for lower electronic states, 2 runs (54 to 62 atoms): 105 s each on 16 vCPUs (AMD EPYC, Intel Xeon).", "optB88-vdW single point on a slab, with a search for lower electronic states, 2 runs (54 to 62 atoms): 19 to 71 s each on 16 vCPUs (AMD EPYC, Intel Xeon).", "RPBE single point on a slab, with a search for lower electronic states, 2 runs (54 to 62 atoms): 16 to 33 s each on 16 vCPUs (AMD EPYC).", "rev-vdW-DF2 force constants of an adsorbate by finite differences in the DFT code, 2 runs (62 atoms): 193 to 754 s each on 16 vCPUs (AMD EPYC, Intel Xeon)."]}